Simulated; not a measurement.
{"material": "La₃Te₄ on InAlAs₂(001)", "family": "metallic compounds on III–V and II–VI semiconductors", "design": {"semiconductor": "InAlAs2", "face": "(001)", "contact": "La3Te4"}, "name": "La₃Te₄ on InAlAs₂(001)", "semiconductor": "InAlAs2", "semiconductor_face": "(001)", "contact": "La3Te4", "contact_structure": "relaxed from COD 1537887", "contact_space_group": "I-43d", "spin": "none, so any magnetic order is left out", "terminating_element": null, "segregated_element": null, "method": "Periodic cells of alternating semiconductor and contact, each with two interfaces and its own orientation of the contact, which takes the strain. The learned potential PET-MAD chose each cell's endings and arrangement. Our DFT code then relaxed all but the semiconductor's middle in r²SCAN (with that build's own PAW datasets, at 480 eV). That build's own runs of the bulk crystals set its energies and levels against tables of the crystals' lattices, energies of formation and HSE06 band edges. Those tables and the comparison with measurements were made beforehand, with older builds of our DFT code. The potential searched each cell twice, on slabs with 6 and with 12 Å of the contact, and the first structure was kept unless the second was over 0.02 J/m² lower by that potential. A barrier joins r²SCAN's Fermi level to the bulk's HSE06 band edges through the electrostatic potential in that middle, with spin–orbit coupling in the valence edge. It and the interface energy are means of the cell's two interfaces. The interface energy is against the bulk semiconductor and the strained contact, whose strain energy is the learned potential's, at the chemical potentials given, which are in the middle of any range that is left free, and against the pure element for any added atoms. That with no reservoir has each cell at the potentials that favour it least, of those that the two crystals allow with the difference between the two mixed elements held as given. A relaxation has settled once its forces are under 0.12 eV/Å and the next step promises under 0.03 eV, or once they are under 0.35 eV/Å and two steps have gained under 0.03 eV.", "check_against_measurements": {"summary": "This method failed its comparison with measurements on such contacts. Against 47 published barriers of cleanly laid contacts on III–V crystals, nearly all pure metals and two on an antimony-covered face, it was 0.30 eV off (root mean square), and 0.19 eV too low on average. The difference between two contacts on one crystal was 0.22 eV off, which is worse than the 0.17 eV of predicting none, though the difference between two semiconductors under one metal did beat that. These compounds, the ordered alloys and interface energies are unchecked. So these values are this method's, and aren't known to be a real contact's.", "properties": {}}, "notes": ["arsenic's chemical potential is against its layers as r²SCAN relaxed them, which lie much further apart than in grey arsenic", "every interface is clean and at 0 K; the search lets the outer 3 to 4 Å of each crystal mix, which for a reactive metal can take up most or all of the contact, as that may be only 11 Å thick", "the search is short and can miss the lowest arrangement, and the barriers have no image lowering or band bending", "the k-mesh is shifted to leave out the zone's centre, so states at a band's very edge aren't sampled; a negative barrier means that the Fermi level lies in the band, and its size is rough", "VASP supplied the band edges' small steps from the k-mesh to the true extrema, and the spin–orbit shift", "the two mixed elements' chemical potentials differ as the energies of formation of InAs and AlAs do, or as nearly as the contact allows", "InAlAs₂ is an ordered crystal, which stands for the alloy with equal parts"], "caution": "Some of these results are doubtful; see the notes after them.", "electron_barrier_eV": 0.44, "hole_barrier_eV": 0.92, "hse06_band_gap_eV": 1.36, "interface_energy_J_per_m2": 0.04, "interface_energy_with_no_reservoir_J_per_m2": 0.97, "values_are": "means over the cells", "cells_without_a_result": 0, "barrier_standard_error_eV": 0.25, "barrier_standard_error_is": "from these cells' scatter", "chemical_potentials_against_the_elements_eV": {"In": -0.37, "Al": -0.85, "As": -0.37, "La": -2.17, "Te": -1.63}, "cells": [{"contact_face": "(100)", "contact_strains_percent": [-4.4, -4.4], "area_angstrom2": 86.3, "formula": "Al20As46In20La19Te20", "electron_barrier_eV": 0.19, "hole_barrier_eV": 1.17, "interface_energy_J_per_m2": 0.03, "rough_electron_barriers_at_the_semiconductors_upper_and_lower_faces_from_the_field_in_its_middle_eV": [0.37, 0.01], "k_mesh": [4, 4, 1], "largest_force_eV_per_angstrom": 0.1, "relaxation_settled": true, "thickest_mixed_layer_angstrom": 0.8, "contact_atoms": 39, "contact_atoms_over_3.6_angstrom_from_the_semiconductors": 28, "structure_from_the_learned_potential": {"lattice_angstrom": [[4.156, 8.311, 0.0], [-8.311, 4.156, 0.0], [-2.073, 5.992, 40.37]], "species": ["Te", "Te", "La", "La", "Te", "Te", "Te", "Te", "La", "La", "La", "La", "As", "As", "As", "As", "As", "In", "In", "In", "In", "In", "As", "As", "As", "As", "As", "Al", "Al", "Al", "Al", "Al", "As", "As", "As", "As", "As", "In", "In", "In", "In", "In", "As", "As", "As", "As", "As", "Al", "Al", "Al", "Al", "Al", "As", "As", "As", "As", "As", "In", "In", "In", "In", "In", "As", "As", "As", "As", "As", "Al", "Al", "Al", "Al", "Al", "As", "As", "As", "As", "As", "In", "In", "In", "In", "In", "As", "As", "As", "As", "As", "Al", "Al", "Al", "Al", "Al", "As", "As", "As", "As", "As", "La", "As", "La", "La", "La", "Te", "Te", "Te", "Te", "La", "La", "Te", "Te", "La", "Te", "Te", "La", "La", "Te", "Te", "La", "Te", "Te", "La", "La", "Te", "Te", "La"], "cartesian_positions_angstrom": [[-4.054, 5.937, -16.905], [-4.223, 2.388, -16.895], [-6.783, 4.206, -16.228], [-1.494, 4.123, -16.237], [1.463, 3.321, -15.367], [-1.428, 0.852, -15.364], [-3.234, 9.778, -14.683], [-0.896, 6.851, -14.68], [2.09, 6.246, -13.825], [-3.906, 6.705, -13.316], [-0.227, 9.935, -13.308], [0.011, 2.093, -12.662], [-2.214, 4.075, -12.161], [-6.106, 4.248, -12.162], [2.004, 8.373, -11.782], [-6.14, 8.272, -11.782], [-2.069, 8.319, -11.684], [-1.948, 6.116, -10.28], [-2.204, 10.522, -10.282], [2.083, 6.246, -10.171], [-6.005, 6.133, -10.162], [-2.296, 2.197, -10.16], [0.005, 2.084, -8.758], [-3.998, 6.195, -8.558], [-0.15, 10.438, -8.562], [0.018, 6.185, -8.577], [-4.166, 10.449, -8.576], [-4.153, 4.16, -7.181], [-4.124, 8.327, -7.272], [-0.028, 0.063, -7.277], [0.035, 4.105, -7.277], [-0.026, 8.307, -7.273], [-6.266, 4.172, -5.9], [-6.206, 8.3, -5.922], [2.056, 8.324, -5.922], [-2.04, 4.139, -5.901], [-2.075, 8.312, -5.9], [-2.078, 10.389, -4.298], [-6.233, 6.233, -4.298], [2.078, 6.233, -4.298], [-2.078, 2.078, -4.298], [-2.078, 6.233, -4.298], [-4.156, 2.078, -2.695], [-4.156, 6.233, -2.695], [-4.156, 10.389, -2.695], [0.0, 2.078, -2.695], [-0.0, 6.233, -2.695], [-4.156, 4.156, -1.348], [-4.156, 8.311, -1.348], [0.0, 0.0, -1.348], [0.0, 4.156, -1.348], [0.0, 8.311, -1.348], [-6.233, 4.156, 0.0], [-6.233, 8.311, 0.0], [2.078, 8.311, 0.0], [-2.078, 4.156, 0.0], [-2.078, 8.311, 0.0], [-2.078, 10.389, 1.603], [-6.233, 6.233, 1.603], [2.078, 6.233, 1.603], [-2.078, 2.078, 1.603], [-2.078, 6.233, 1.603], [-4.156, 2.078, 3.206], [-4.156, 6.233, 3.206], [-4.156, 10.389, 3.206], [0.0, 2.078, 3.206], [-0.0, 6.233, 3.206], [-4.156, 4.156, 4.554], [-4.156, 8.311, 4.554], [0.0, 0.0, 4.554], [0.0, 4.156, 4.554], [0.0, 8.311, 4.554], [-6.243, 4.153, 5.912], [-6.238, 8.291, 5.899], [2.09, 8.332, 5.915], [-2.073, 4.157, 5.922], [-2.081, 8.288, 5.898], [2.074, 6.228, 7.464], [-2.064, 10.366, 7.482], [-6.247, 6.228, 7.517], [-2.132, 6.234, 7.531], [-2.032, 2.092, 7.542], [0.004, 6.303, 9.066], [-4.163, 10.266, 9.069], [-4.141, 2.104, 9.084], [-4.216, 6.202, 9.162], [0.042, 2.098, 9.237], [-4.082, 12.312, 10.373], [-0.063, 8.378, 10.426], [-0.012, 4.312, 10.466], [-4.172, 4.119, 10.49], [-4.161, 8.241, 10.53], [-2.068, 8.21, 11.798], [2.108, 8.45, 11.741], [-2.073, 4.1, 11.908], [-6.247, 4.037, 11.939], [2.007, 4.262, 12.107], [0.029, 1.976, 12.933], [2.14, 6.555, 13.276], [-0.808, 6.289, 13.737], [-3.312, 9.944, 13.824], [-4.135, 3.965, 14.047], [-0.459, 9.268, 15.041], [-3.644, 6.947, 15.043], [-7.041, 4.589, 15.637], [-1.245, 3.295, 15.644], [2.194, 8.583, 16.61], [-6.3, 7.554, 16.663], [-4.4, 10.064, 17.294], [0.296, 6.084, 17.294], [-2.046, 8.082, 17.88], [-4.059, 5.765, 18.519], [-4.201, 2.085, 18.517], [-1.587, 3.905, 19.04], [-6.676, 3.94, 19.044], [-1.327, 0.671, 19.816], [1.372, 3.017, 19.835], [2.097, 6.007, 20.408], [-3.219, 9.435, 20.924], [-0.894, 6.722, 20.928], [-4.117, 6.48, 21.709], [0.006, 9.68, 21.707], [-2.3, 3.84, 22.212], [-5.968, 4.005, 22.214], [0.023, 1.846, 22.924]]}, "structure_relaxed_in_r2scan": {"lattice_angstrom": [[4.156, 8.311, 0.0], [-8.311, 4.156, 0.0], [-2.02, 6.052, 40.393]], "species": ["Te", "Te", "La", "La", "Te", "Te", "Te", "Te", "La", "La", "La", "La", "As", "As", "As", "As", "As", "In", "In", "In", "In", "In", "As", "As", "As", "As", "As", "Al", "Al", "Al", "Al", "Al", "As", "As", "As", "As", "As", "In", "In", "In", "In", "In", "As", "As", "As", "As", "As", "Al", "Al", "Al", "Al", "Al", "As", "As", "As", "As", "As", "In", "In", "In", "In", "In", "As", "As", "As", "As", "As", "Al", "Al", "Al", "Al", "Al", "As", "As", "As", "As", "As", "In", "In", "In", "In", "In", "As", "As", "As", "As", "As", "Al", "Al", "Al", "Al", "Al", "As", "As", "As", "As", "As", "La", "As", "La", "La", "La", "Te", "Te", "Te", "Te", "La", "La", "Te", "Te", "La", "Te", "Te", "La", "La", "Te", "Te", "La", "Te", "Te", "La", "La", "Te", "Te", "La"], "cartesian_positions_angstrom": [[-4.091, 5.951, -16.93], [-4.203, 2.385, -16.966], [-6.792, 4.194, -16.278], [-1.497, 4.135, -16.288], [1.46, 3.331, -15.355], [-1.446, 0.843, -15.356], [-3.225, 9.797, -14.701], [-0.911, 6.839, -14.699], [2.087, 6.24, -13.813], [-3.914, 6.729, -13.271], [-0.23, 9.904, -13.262], [0.005, 2.085, -12.701], [-2.202, 4.07, -12.117], [-6.106, 4.248, -12.12], [1.997, 8.363, -11.766], [-6.141, 8.269, -11.768], [-2.073, 8.314, -11.634], [-1.946, 6.088, -10.276], [-2.205, 10.542, -10.277], [2.081, 6.237, -10.173], [-6.022, 6.119, -10.146], [-2.281, 2.199, -10.143], [0.004, 2.08, -8.732], [-4.001, 6.193, -8.558], [-0.15, 10.433, -8.559], [0.022, 6.186, -8.577], [-4.172, 10.441, -8.577], [-4.154, 4.157, -7.183], [-4.123, 8.318, -7.27], [-0.033, 0.051, -7.269], [0.038, 4.109, -7.269], [-0.029, 8.308, -7.27], [-6.266, 4.171, -5.9], [-6.204, 8.301, -5.917], [2.052, 8.322, -5.918], [-2.042, 4.141, -5.9], [-2.076, 8.312, -5.896], [-2.078, 10.389, -4.298], [-6.233, 6.233, -4.298], [2.078, 6.233, -4.298], [-2.078, 2.078, -4.298], [-2.078, 6.233, -4.298], [-4.156, 2.078, -2.695], [-4.156, 6.233, -2.695], [-4.156, 10.389, -2.695], [0.0, 2.078, -2.695], [0.0, 6.233, -2.695], [-4.156, 4.156, -1.348], [-4.156, 8.311, -1.348], [0.0, 0.0, -1.348], [0.0, 4.156, -1.348], [0.0, 8.311, -1.348], [-6.233, 4.156, 0.0], [-6.233, 8.311, 0.0], [2.078, 8.311, 0.0], [-2.078, 4.156, 0.0], [-2.078, 8.311, 0.0], [-2.078, 10.389, 1.603], [-6.233, 6.233, 1.603], [2.078, 6.233, 1.603], [-2.078, 2.078, 1.603], [-2.078, 6.233, 1.603], [-4.156, 2.078, 3.206], [-4.156, 6.233, 3.206], [-4.156, 10.389, 3.206], [0.0, 2.078, 3.206], [0.0, 6.233, 3.206], [-4.156, 4.156, 4.554], [-4.156, 8.311, 4.554], [0.0, 0.0, 4.554], [0.0, 4.156, 4.554], [0.0, 8.311, 4.554], [-6.248, 4.118, 5.9], [-6.239, 8.271, 5.894], [2.082, 8.302, 5.896], [-2.079, 4.145, 5.905], [-2.081, 8.27, 5.901], [2.068, 6.207, 7.47], [-2.109, 10.339, 7.503], [-6.272, 6.187, 7.504], [-2.131, 6.205, 7.538], [-2.051, 2.063, 7.506], [-0.005, 6.215, 9.061], [-4.199, 10.192, 9.094], [-4.153, 2.088, 9.057], [-4.232, 6.143, 9.126], [-0.001, 2.027, 9.165], [-4.148, 12.267, 10.356], [-0.147, 8.328, 10.345], [0.057, 4.197, 10.483], [-4.168, 4.093, 10.496], [-4.336, 8.137, 10.571], [-2.139, 8.164, 11.71], [2.023, 8.57, 11.665], [-2.032, 4.161, 11.904], [-6.277, 3.969, 11.92], [1.934, 4.081, 12.114], [-0.042, 1.885, 13.011], [2.447, 7.508, 13.793], [-0.471, 6.45, 13.447], [-3.429, 9.957, 13.645], [-4.104, 4.041, 14.0], [-0.57, 9.382, 15.03], [-3.483, 6.988, 15.024], [-6.876, 4.679, 15.76], [-1.207, 3.422, 15.677], [2.208, 8.69, 16.498], [-6.201, 7.63, 16.619], [-4.361, 10.174, 17.374], [0.385, 6.138, 17.41], [-1.993, 8.153, 17.787], [-3.997, 5.851, 18.534], [-4.153, 2.146, 18.533], [-1.523, 3.967, 19.025], [-6.639, 4.027, 19.023], [-1.269, 0.77, 19.915], [1.436, 3.073, 19.867], [2.15, 6.078, 20.36], [-3.164, 9.496, 20.902], [-0.851, 6.779, 20.917], [-4.07, 6.544, 21.71], [0.06, 9.734, 21.708], [-2.249, 3.917, 22.23], [-5.919, 4.05, 22.233], [0.067, 1.899, 22.914]]}}, {"contact_face": "(100)", "contact_strains_percent": [-4.4, -4.4], "area_angstrom2": 86.3, "formula": "Al20As44In20La20Te22", "electron_barrier_eV": 0.69, "hole_barrier_eV": 0.67, "interface_energy_J_per_m2": 0.05, "rough_electron_barriers_at_the_semiconductors_upper_and_lower_faces_from_the_field_in_its_middle_eV": [0.6, 0.79], "k_mesh": [4, 4, 1], "largest_force_eV_per_angstrom": 0.113, "relaxation_settled": true, "thickest_mixed_layer_angstrom": 1.8, "contact_atoms": 42, "contact_atoms_over_3.6_angstrom_from_the_semiconductors": 31, "structure_from_the_learned_potential": {"lattice_angstrom": [[4.156, 8.311, 0.0], [-8.311, 4.156, 0.0], [2.705, 1.772, 40.956]], "species": ["Te", "Te", "Te", "Te", "La", "La", "La", "Te", "Te", "La", "As", "As", "As", "In", "In", "In", "In", "In", "La", "As", "As", "As", "As", "As", "Al", "Al", "Al", "Al", "Al", "As", "As", "As", "As", "As", "In", "In", "In", "In", "In", "As", "As", "As", "As", "As", "Al", "Al", "Al", "Al", "Al", "As", "As", "As", "As", "As", "In", "In", "In", "In", "In", "As", "As", "As", "As", "As", "Al", "Al", "Al", "Al", "Al", "As", "As", "As", "As", "As", "In", "In", "In", "In", "In", "As", "As", "As", "As", "As", "Al", "Al", "Al", "Al", "Al", "As", "As", "As", "As", "As", "La", "La", "La", "As", "La", "Te", "Te", "Te", "Te", "La", "La", "Te", "Te", "La", "Te", "Te", "La", "La", "Te", "Te", "La", "Te", "Te", "La", "La", "Te", "Te", "La", "Te", "Te", "La", "La"], "cartesian_positions_angstrom": [[-5.96, 3.694, -15.84], [0.907, 9.136, -15.82], [0.265, 3.082, -15.285], [-5.29, 9.782, -15.271], [-0.453, 0.202, -14.099], [0.158, 6.202, -13.986], [-5.191, 6.723, -14.035], [-2.69, 4.707, -13.822], [-2.395, 8.26, -13.374], [-4.507, 2.31, -13.103], [-6.463, 4.582, -12.112], [1.459, 8.356, -11.909], [1.615, 4.294, -11.832], [-1.128, 4.67, -11.168], [2.016, 6.348, -10.221], [-2.087, 2.162, -10.242], [-6.311, 6.412, -10.154], [-6.371, 2.601, -10.401], [-1.76, 7.824, -10.177], [-4.226, 2.055, -8.664], [-0.013, 6.208, -8.511], [-4.163, 10.378, -8.679], [-4.023, 6.266, -8.804], [-0.045, 2.009, -8.541], [-4.15, 4.203, -7.349], [-4.188, 8.231, -7.301], [0.046, -0.048, -7.224], [-0.017, 4.112, -7.208], [0.037, 8.31, -7.178], [-6.184, 4.157, -5.917], [-6.227, 8.307, -5.907], [2.119, 8.311, -5.885], [-2.113, 4.155, -5.914], [-2.103, 8.318, -5.924], [-2.078, 10.389, -4.298], [-6.233, 6.233, -4.298], [2.078, 6.233, -4.298], [-2.078, 2.078, -4.298], [-2.078, 6.233, -4.298], [-4.156, 2.078, -2.695], [-4.156, 6.233, -2.695], [-4.156, 10.389, -2.695], [0.0, 2.078, -2.695], [-0.0, 6.233, -2.695], [-4.156, 4.156, -1.348], [-4.156, 8.311, -1.348], [0.0, 0.0, -1.348], [0.0, 4.156, -1.348], [0.0, 8.311, -1.348], [-6.233, 4.156, 0.0], [-6.233, 8.311, 0.0], [2.078, 8.311, 0.0], [-2.078, 4.156, 0.0], [-2.078, 8.311, 0.0], [-2.078, 10.389, 1.603], [-6.233, 6.233, 1.603], [2.078, 6.233, 1.603], [-2.078, 2.078, 1.603], [-2.078, 6.233, 1.603], [-4.156, 2.078, 3.206], [-4.156, 6.233, 3.206], [-4.156, 10.389, 3.206], [0.0, 2.078, 3.206], [-0.0, 6.233, 3.206], [-4.156, 4.156, 4.554], [-4.156, 8.311, 4.554], [0.0, 0.0, 4.554], [0.0, 4.156, 4.554], [0.0, 8.311, 4.554], [-6.236, 4.126, 5.898], [-6.23, 8.369, 5.905], [2.085, 8.275, 5.908], [-2.079, 4.144, 5.909], [-2.086, 8.308, 5.897], [-6.209, 6.254, 7.419], [-2.133, 2.044, 7.494], [-2.045, 6.23, 7.505], [-2.137, 10.367, 7.528], [2.103, 6.251, 7.606], [0.027, 2.053, 9.004], [-4.164, 6.245, 9.057], [-0.057, 10.353, 9.09], [-0.009, 6.234, 9.154], [-4.139, 10.329, 9.28], [-4.193, 4.17, 10.361], [0.032, 4.07, 10.393], [-8.118, 4.247, 10.445], [-0.136, 8.318, 10.523], [-4.083, 8.136, 10.625], [-2.106, 4.104, 11.623], [2.074, 8.665, 11.713], [-6.136, 4.106, 11.934], [2.022, 4.164, 11.937], [-2.001, 8.259, 12.218], [-4.236, 10.432, 12.963], [-3.675, 2.42, 13.501], [-0.42, 5.607, 13.48], [1.555, 7.83, 13.901], [-6.118, 6.189, 14.129], [-0.751, 2.69, 15.003], [-3.199, 5.432, 15.087], [-2.549, 11.52, 15.64], [-5.346, 8.918, 15.764], [2.796, 8.182, 16.565], [-2.414, 8.231, 16.591], [0.104, 6.395, 17.312], [0.233, 9.988, 17.375], [-1.905, 4.04, 17.848], [0.42, 2.048, 18.531], [-4.201, 6.026, 18.584], [2.293, 4.519, 19.011], [-6.088, 3.566, 19.022], [3.174, 7.465, 19.864], [-2.807, 8.917, 19.804], [0.179, 8.203, 20.362], [-0.556, 5.202, 20.899], [-3.246, 2.86, 20.983], [-0.287, 1.986, 21.718], [-3.497, 6.074, 21.748], [-6.132, 4.27, 22.212], [-5.969, 7.948, 22.193], [-3.973, 10.275, 22.859], [-1.606, 8.289, 23.458], [1.994, 8.119, 23.513], [-3.909, 2.5, 24.276], [0.156, 5.545, 24.134]]}, "structure_relaxed_in_r2scan": {"lattice_angstrom": [[4.156, 8.311, 0.0], [-8.311, 4.156, 0.0], [2.728, 1.773, 40.956]], "species": ["Te", "Te", "Te", "Te", "La", "La", "La", "Te", "Te", "La", "As", "As", "As", "In", "In", "In", "In", "In", "La", "As", "As", "As", "As", "As", "Al", "Al", "Al", "Al", "Al", "As", "As", "As", "As", "As", "In", "In", "In", "In", "In", "As", "As", "As", "As", "As", "Al", "Al", "Al", "Al", "Al", "As", "As", "As", "As", "As", "In", "In", "In", "In", "In", "As", "As", "As", "As", "As", "Al", "Al", "Al", "Al", "Al", "As", "As", "As", "As", "As", "In", "In", "In", "In", "In", "As", "As", "As", "As", "As", "Al", "Al", "Al", "Al", "Al", "As", "As", "As", "As", "As", "La", "La", "La", "As", "La", "Te", "Te", "Te", "Te", "La", "La", "Te", "Te", "La", "Te", "Te", "La", "La", "Te", "Te", "La", "Te", "Te", "La", "La", "Te", "Te", "La", "Te", "Te", "La", "La"], "cartesian_positions_angstrom": [[-5.992, 3.714, -15.882], [0.878, 9.123, -15.842], [0.239, 3.085, -15.304], [-5.328, 9.8, -15.277], [-0.488, 0.218, -14.03], [0.146, 6.17, -13.903], [-5.243, 6.735, -13.97], [-2.709, 4.703, -13.835], [-2.423, 8.265, -13.461], [-4.569, 2.345, -13.118], [-6.488, 4.579, -12.129], [1.4, 8.351, -11.9], [1.612, 4.271, -11.794], [-1.132, 4.664, -11.15], [1.99, 6.332, -10.184], [-2.15, 2.192, -10.22], [-6.291, 6.384, -10.132], [-6.36, 2.516, -10.42], [-1.682, 7.753, -10.294], [-4.245, 2.059, -8.594], [-0.035, 6.206, -8.474], [-4.156, 10.406, -8.668], [-3.989, 6.255, -8.816], [-0.06, 2.007, -8.551], [-4.14, 4.211, -7.333], [-4.173, 8.243, -7.325], [0.04, -0.034, -7.216], [-0.001, 4.103, -7.2], [0.029, 8.319, -7.156], [-6.183, 4.157, -5.909], [-6.21, 8.302, -5.906], [2.12, 8.312, -5.87], [-2.1, 4.16, -5.905], [-2.112, 8.319, -5.909], [-2.078, 10.389, -4.298], [-6.233, 6.233, -4.298], [2.078, 6.233, -4.298], [-2.078, 2.078, -4.298], [-2.078, 6.233, -4.298], [-4.156, 2.078, -2.695], [-4.156, 6.233, -2.695], [-4.156, 10.389, -2.695], [0.0, 2.078, -2.695], [0.0, 6.233, -2.695], [-4.156, 4.156, -1.348], [-4.156, 8.311, -1.348], [0.0, 0.0, -1.348], [0.0, 4.156, -1.348], [0.0, 8.311, -1.348], [-6.233, 4.156, 0.0], [-6.233, 8.311, 0.0], [2.078, 8.311, 0.0], [-2.078, 4.156, 0.0], [-2.078, 8.311, 0.0], [-2.078, 10.389, 1.603], [-6.233, 6.233, 1.603], [2.078, 6.233, 1.603], [-2.078, 2.078, 1.603], [-2.078, 6.233, 1.603], [-4.156, 2.078, 3.206], [-4.156, 6.233, 3.206], [-4.156, 10.389, 3.206], [0.0, 2.078, 3.206], [0.0, 6.233, 3.206], [-4.156, 4.156, 4.554], [-4.156, 8.311, 4.554], [0.0, 0.0, 4.554], [0.0, 4.156, 4.554], [0.0, 8.311, 4.554], [-6.237, 4.131, 5.899], [-6.232, 8.377, 5.902], [2.085, 8.279, 5.911], [-2.079, 4.15, 5.907], [-2.086, 8.306, 5.9], [-6.213, 6.262, 7.415], [-2.13, 2.053, 7.486], [-2.046, 6.23, 7.507], [-2.131, 10.369, 7.525], [2.097, 6.253, 7.602], [0.022, 2.054, 8.999], [-4.171, 6.255, 9.046], [-0.05, 10.352, 9.078], [-0.009, 6.234, 9.153], [-4.14, 10.343, 9.258], [-4.207, 4.174, 10.332], [0.016, 4.069, 10.384], [-8.123, 4.247, 10.425], [-0.106, 8.319, 10.521], [-4.066, 8.157, 10.59], [-2.137, 4.168, 11.605], [2.094, 8.745, 11.708], [-6.148, 4.088, 11.913], [2.042, 4.184, 11.912], [-2.0, 8.28, 12.177], [-4.234, 10.429, 12.987], [-3.651, 2.396, 13.426], [-0.49, 5.662, 13.419], [1.572, 7.79, 13.867], [-6.111, 6.209, 14.056], [-0.749, 2.688, 14.99], [-3.206, 5.468, 15.106], [-2.538, 11.538, 15.652], [-5.351, 8.934, 15.797], [2.785, 8.191, 16.54], [-2.418, 8.231, 16.608], [0.12, 6.408, 17.371], [0.221, 9.989, 17.412], [-1.905, 4.045, 17.828], [0.413, 2.032, 18.514], [-4.203, 6.043, 18.582], [2.279, 4.525, 19.026], [-6.076, 3.562, 19.039], [3.187, 7.471, 19.898], [-2.814, 8.911, 19.864], [0.185, 8.199, 20.387], [-0.559, 5.188, 20.866], [-3.258, 2.875, 20.942], [-0.303, 1.976, 21.715], [-3.492, 6.082, 21.756], [-6.122, 4.272, 22.219], [-5.984, 7.954, 22.201], [-3.976, 10.28, 22.89], [-1.606, 8.276, 23.428], [1.98, 8.138, 23.446], [-3.925, 2.499, 24.307], [0.156, 5.544, 24.147]]}}], "notes_on_the_results": {"notes": ["in cells 1 and 2 the two interfaces together are rich in the semiconductor's anions, as the search could choose among a face's endings and add atoms; a real contact with fewer to draw on could have another barrier", "at electron barriers under 0.08 eV the Fermi level is inside r²SCAN's own conduction band, whose electrons may hold the barrier up", "in 1 of its 2 cells the two crystals have mixed, so the interface isn't abrupt: the barrier there is that of the mixed layer found, and not of the contact's own crystal and face, and the interface energy includes the heat of that reaction, as far as this thin cell and short search let it go", "the search could add or remove atoms at the chemical potentials given, as if from a reservoir, and the interface energy includes what that gained; had the two crystals been their only source, with pure elements left over or the alloy's proportions shifted, the same cells would give 0.97 J/m², or less if those elements reacted in turn", "along (001) this ordered alloy is a stack of pure planes, and the search tried only three of each face's four endings, so which parent compound's layer meets the contact, and a surplus of up to a plane, may come from that limit or from only a slight preference"]}, "run_times": ["structure search with the learned potential PET-MAD, 2 runs (116 to 120 atoms): 591 to 597 s each on 16 vCPUs (Intel Xeon).", "structure search with the learned potential PET-MAD, 2 runs (125 to 126 atoms): 590 to 616 s each on 16 vCPUs (Intel Xeon).", "r²SCAN relaxation of a contact's cell in our DFT code, 2 runs (125 to 126 atoms): 296 to 705 s each on 16 vCPUs (Intel Xeon).", "r²SCAN single point of a contact's cell in our DFT code, 2 runs (125 to 126 atoms): 196 to 334 s each on 32 vCPUs (Intel Xeon).", "r²SCAN single point of the bulk semiconductor in our DFT code (4 atoms): 5 s on 16 vCPUs (AMD EPYC).", "r²SCAN single points of the bulk references in our DFT code, 5 runs (1 to 14 atoms): 4 to 33 s each on 8 vCPUs (AMD EPYC, Intel Xeon).", "r²SCAN single points of the bulk references in our DFT code, 2 runs (1 to 3 atoms): 5 to 6 s each on 16 vCPUs (AMD EPYC)."]}